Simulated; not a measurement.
{"material": "amorphous Hf₃₉Al₃₈Zr₂₃ oxide", "family": "amorphous high-κ oxides", "design": {"base": "Hf", "second": "Zr", "second_percent": 23, "third": "Al", "third_percent": 38, "fourth": null, "fourth_percent": 0, "nitrogen": 0}, "nominal_atomic_percent": {"Al": 13.52, "Hf": 13.88, "O": 64.41, "Zr": 8.19}, "method": "One cell of this glass, which learned potentials quenched from the melt and DFT then relaxed. One cell's values scatter about the glass's. Springs kept the hot anions from pairing. So fast a quench leaves more disorder than a real glass has, and the composition may really crystallise or unmix. VASP then calculated the cells in r²SCAN+rVV10 at one k-point, without spin. A cell counts as relaxed if no force is over 0.15 eV/Å. A learned potential proposes how the ions follow a strain or a field, and directions in which it slides are pinned. That can leave one cell's modulus a fifth too high. The moduli are Voigt's averages, an upper bound. Neighbours are counted within 1.32 times the cation's usual distance to its three nearest anions, and their means are over the cations. The mean bond length averages each kind of bond's median. The formation energy is from the elements' crystals and molecules, whose runs had their own cutoff and k-meshes, with no correction. The electrons' responses are plain r²SCAN's. The spectrum is of independent electrons on a finer mesh, with the empty bands raised by HSE06's shift. Tauc's line is fitted where α is 30,000 to 200,000 per cm, and no gap is given where it ends well below the cells' lowest transitions. The index is at 633 nm, from ε∞ in a finite field, with that spectrum's dispersion.", "check_against_measurements": {"summary": "Against measurements on dense films and bulk glasses of oxides and oxynitrides, this method's mean error, and its root-mean-square error in a change, were: density 1% low and 5% (45 cases); Young's modulus 18% low and 21% (29 cases); index 1% high and 3% (34 cases); dielectric constant κ 3% low and 37% (76 cases); Tauc gap 13% low and 23% (31 cases, and 1 with no value). Over amorphous materials of all sorts, they were 1% high and 2% for 50 bond lengths, and 1% high and 13% for 53 coordination numbers. No formation energy or thermal conductivity was compared.", "properties": {"density": {"bar": "met", "least_change_taken_as_resolved": "12%"}, "Young's modulus": {"bar": "missed, with an error in a change of 21% (23% among films), against a bar of 11% and 64% for predicting no change", "least_change_taken_as_resolved": "26%"}, "refractive index": {"bar": "missed, with an error in a change of 4.1% among films, against a bar of 3.5% and 19% for predicting no change", "least_change_taken_as_resolved": "7%"}, "dielectric constant κ": {"bar": "missed, with an error in a change of 37% (45% among films), against a bar of 15% and 90% for predicting no change", "least_change_taken_as_resolved": "57%"}, "Tauc gap": {"bar": "missed, with an error in a change of 23%, against a bar of 9% and 39% for predicting no change", "least_change_taken_as_resolved": "26%"}, "mean bond length": {"bar": "missed, with an error in a change of 2.7% among films, against a bar of 2% and 22% for predicting no change", "least_change_taken_as_resolved": "4%"}, "mean coordination number": {"bar": "missed, with an error in a change of 13% (15% among films), against a bar of 10% and 69% for predicting no change", "least_change_taken_as_resolved": "17%"}}}, "atoms_in_the_cell": {"Al": 12, "Hf": 14, "O": 62, "Zr": 8}, "density_g_per_cm3": 6.613, "youngs_modulus_gpa": 117.308, "mean_coordination": 5.706, "mean_bond_length_angstrom": 2.023, "formation_energy_ev_per_atom": -3.512, "bulk_modulus_gpa": 111.357, "shear_modulus_gpa": 44.286, "failures": [], "structure_from_the_learned_potential": {"cubic_cell_side_angstrom": 10.46, "positions_angstrom": {"Al": [[7.376, 3.876, 5.03], [0.009, 3.855, 4.088], [2.274, 6.69, 0.729], [2.294, 0.999, 6.98], [0.366, 1.777, 9.382], [5.803, 8.086, 5.701], [7.643, 2.242, 9.58], [10.18, 9.829, 5.694], [10.175, 4.276, 1.474], [9.029, 10.376, 10.243], [7.579, 2.098, 2.047], [2.764, 3.851, 5.701]], "Hf": [[4.122, 5.959, 3.566], [3.686, 6.236, 8.087], [8.564, 7.254, 4.956], [2.861, 8.503, 5.845], [5.327, 8.225, 0.485], [7.481, 5.543, 2.267], [3.598, 9.866, 3.037], [0.414, 6.319, 7.437], [5.414, 10.406, 8.358], [9.821, 7.164, 0.271], [5.336, 4.449, 0.173], [1.824, 1.867, 1.686], [7.502, 5.353, 8.192], [7.825, 8.524, 7.977]], "O": [[7.953, 10.249, 8.908], [7.663, 5.44, 4.331], [9.876, 8.893, 4.148], [6.89, 3.899, 6.746], [0.408, 2.834, 2.708], [3.288, 2.324, 6.413], [4.187, 8.188, 2.17], [5.552, 1.274, 6.54], [6.614, 9.234, 1.506], [9.17, 2.256, 8.676], [2.945, 1.502, 3.286], [7.192, 3.973, 9.717], [3.219, 3.301, 1.342], [9.122, 9.01, 0.83], [6.448, 9.488, 6.747], [4.519, 9.463, 4.995], [7.209, 8.942, 4.524], [0.24, 0.076, 9.76], [3.935, 4.765, 6.711], [3.629, 4.07, 4.188], [2.168, 1.679, 10.011], [3.043, 7.94, 10.077], [8.453, 7.246, 2.812], [2.616, 6.667, 4.861], [5.248, 0.662, 3.229], [5.988, 2.614, 1.316], [8.372, 3.656, 2.259], [10.405, 6.526, 5.378], [0.355, 3.044, 0.22], [2.101, 8.92, 3.96], [1.02, 3.719, 5.538], [2.086, 7.453, 7.349], [5.539, 5.563, 8.675], [6.212, 6.345, 0.758], [8.299, 1.362, 0.562], [6.126, 1.751, 8.869], [1.006, 5.402, 0.378], [0.045, 5.276, 3.049], [3.351, 10.396, 7.945], [4.152, 3.398, 9.197], [2.56, 6.169, 2.38], [7.883, 0.811, 3.262], [3.54, 5.572, 10.313], [1.447, 10.12, 6.159], [1.049, 2.008, 7.739], [1.835, 5.043, 8.202], [0.206, 7.445, 9.026], [5.413, 4.765, 2.396], [8.952, 5.475, 0.829], [9.386, 8.531, 6.663], [0.886, 7.708, 1.49], [4.481, 10.168, 10.282], [5.952, 8.52, 9.02], [9.413, 4.83, 7.543], [2.218, 10.306, 1.48], [9.404, 0.899, 6.028], [5.518, 6.93, 4.422], [6.287, 2.708, 4.311], [4.482, 7.634, 6.848], [7.254, 6.952, 6.59], [9.04, 3.347, 4.988], [8.193, 6.959, 9.177]], "Zr": [[6.36, 0.46, 4.882], [1.043, 7.11, 3.502], [5.076, 3.06, 7.406], [9.822, 2.7, 6.768], [4.658, 2.7, 2.95], [2.246, 3.927, 9.911], [8.175, 9.332, 2.656], [2.521, 9.93, 9.972]]}}, "structure_relaxed_by_dft": {"cubic_cell_side_angstrom": 10.45, "positions_angstrom": {"Al": [[7.37, 3.866, 5.035], [0.006, 3.864, 4.083], [2.274, 6.681, 0.729], [2.293, 1.012, 6.967], [0.366, 1.774, 9.371], [5.803, 8.072, 5.702], [7.629, 2.242, 9.585], [10.154, 9.831, 5.684], [10.141, 4.262, 1.478], [9.01, 10.363, 10.232], [7.572, 2.09, 2.054], [2.768, 3.866, 5.684]], "Hf": [[4.133, 5.987, 3.54], [3.683, 6.245, 8.083], [8.539, 7.238, 4.937], [2.867, 8.522, 5.847], [5.322, 8.196, 0.476], [7.469, 5.531, 2.267], [3.606, 9.855, 3.026], [0.404, 6.34, 7.415], [5.424, 10.397, 8.368], [9.823, 7.148, 0.266], [5.312, 4.419, 0.181], [1.829, 1.871, 1.672], [7.498, 5.346, 8.204], [7.821, 8.512, 7.971]], "O": [[7.9, 10.243, 8.919], [7.672, 5.421, 4.33], [9.86, 8.895, 4.139], [6.899, 3.89, 6.753], [0.422, 2.839, 2.71], [3.283, 2.334, 6.394], [4.186, 8.134, 2.186], [5.534, 1.264, 6.558], [6.603, 9.216, 1.501], [9.158, 2.252, 8.683], [2.942, 1.488, 3.281], [7.188, 3.969, 9.73], [3.24, 3.287, 1.329], [9.124, 8.999, 0.831], [6.45, 9.476, 6.742], [4.531, 9.446, 4.983], [7.208, 8.93, 4.527], [0.233, 0.067, 9.736], [3.934, 4.771, 6.698], [3.627, 4.087, 4.17], [2.163, 1.67, 9.994], [3.059, 7.915, 10.055], [8.425, 7.243, 2.809], [2.641, 6.681, 4.848], [5.248, 0.655, 3.225], [5.988, 2.601, 1.324], [8.371, 3.644, 2.262], [10.4, 6.527, 5.356], [0.362, 3.041, 0.227], [2.106, 8.926, 3.958], [1.022, 3.729, 5.533], [2.083, 7.453, 7.327], [5.525, 5.533, 8.66], [6.195, 6.328, 0.749], [8.299, 1.359, 0.571], [6.111, 1.764, 8.877], [0.99, 5.414, 0.358], [0.024, 5.278, 3.034], [3.34, 10.375, 7.921], [4.128, 3.394, 9.177], [2.539, 6.137, 2.374], [7.881, 0.812, 3.266], [3.528, 5.553, 10.306], [1.434, 10.132, 6.145], [1.047, 2.018, 7.731], [1.827, 5.055, 8.181], [0.213, 7.472, 9.013], [5.415, 4.754, 2.397], [8.935, 5.469, 0.827], [9.388, 8.516, 6.657], [0.901, 7.715, 1.483], [4.471, 10.143, 10.257], [5.947, 8.483, 9.008], [9.41, 4.835, 7.544], [2.245, 10.296, 1.46], [9.355, 0.897, 6.039], [5.551, 6.906, 4.432], [6.273, 2.704, 4.327], [4.484, 7.634, 6.845], [7.252, 6.939, 6.603], [9.035, 3.344, 4.989], [8.198, 6.95, 9.18]], "Zr": [[6.357, 0.446, 4.897], [1.054, 7.111, 3.497], [5.068, 3.067, 7.398], [9.801, 2.71, 6.769], [4.646, 2.696, 2.961], [2.227, 3.932, 9.882], [8.178, 9.328, 2.651], [2.498, 9.907, 9.942]]}}, "run_times": ["melt and quench on the learned potential PET-MAD-S 1.6 (with VASP's single points, to correct its pressure), 6 runs (96 to 104 atoms): 6,389 to 7,214 s each on 4 vCPUs (AMD EPYC).", "r²SCAN+rVV10 relaxation in VASP, 6 runs (96 to 104 atoms): 218 to 773 s each on 16 vCPUs (AMD EPYC, Intel Xeon).", "r²SCAN response to a field in VASP, 4 runs (101 to 104 atoms): 828 to 1,906 s each on 16 vCPUs (AMD EPYC, Intel Xeon).", "r²SCAN+rVV10 force constants in VASP, 4 runs (101 to 104 atoms): 491 to 774 s each on 16 vCPUs (AMD EPYC).", "r²SCAN+rVV10 elastic constants in VASP, 6 runs (96 to 104 atoms): 729 to 1,468 s each on 16 vCPUs (AMD EPYC, Intel Xeon).", "HSE06 levels in VASP, 4 runs (101 to 104 atoms): 142 to 262 s each on 16 vCPUs (AMD EPYC, Intel Xeon).", "r²SCAN optical spectrum in VASP, 4 runs (101 to 104 atoms): 439 to 1,063 s each on 16 vCPUs (AMD EPYC, Intel Xeon)."]}